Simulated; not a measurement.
{"formula": "Ca2Fe3O8", "space_group": "P-1", "property": "surface energy and band edges", "of": {"face": "(0 1 0)", "termination": "O, with O at 0.14 Å and Fe at 0.36 Å beneath it as cut"}, "method": {"name": "r²SCAN+U (U = 2.5 eV on Fe) on a slab, with HSE06 for the band edges that are marked so", "program": "dft", "known_error": "Magnets with a gap are untested, and on ten faces of other crystals ionisation energies were on average 0.8 eV too low in r²SCAN and 0.4 eV off in HSE06, and up to 1.7 and 1.1 too low. No slab in those tests had a U."}, "notes": ["The slab was started in the crystal's magnetic order, and no other was tried at the face.", "The moments are sizes, for each element's outermost atoms, however deep those lie. Each is within a sphere whose radius is about 0.4 of its atom's shortest bond, so a change in that bond at the face changes the value by that alone.", "The cut breaks 6.7 Ca–O (2.28 Å) and 6.7 Fe–O (1.99 Å) bonds per nm², for the two new faces together.", "In the slab's middle, the orbitals that have a U started from the crystal's own filling. Near its faces they went on from a thinner slab's, which had started from that too. The free atoms were slightly shaken. The outer ions' other fillings weren't searched, and one may lie lower.", "The slab is bare and stoichiometric. A learned potential (PET-OMat) chose its cut and starting positions, from which r²SCAN+U relaxed it, with its middle held. A reconstruction may have been missed.", "The remaining notes are on the crystal's structure and ground state.", "In our tests on oxides, the gap in r²SCAN with a U missed measured ones by 0.5 eV on average, and was about as often too wide as too narrow.", "r²SCAN+U can choose the wrong magnetic order, or give one to a crystal that really has none."], "caution": "Some of these results are doubtful; see the notes after them.", "structure": {"cell": {"a": 4.946, "b": 6.237, "c": 6.28, "alpha": 118.71, "beta": 107.32, "gamma": 93.69}, "sites": [["Ca", "2i", 0.1603, 0.7292, 0.4462], ["Fe", "1a", 0, 0, 0], ["Fe", "2i", 0.4898, 0.288, 0.0242], ["O", "2i", 0.0971, 0.1014, 0.7905], ["O", "2i", 0.1312, 0.6707, 0.7983], ["O", "2i", 0.3872, 0.1674, 0.2171], ["O", "2i", 0.4591, 0.6433, 0.211]], "relaxed_in": "r²SCAN+U (U = 2.5 eV on Fe)", "starting_structure": "a calculated one from the Materials Project", "slab": {"atoms": 52, "thickness_A": 21.2, "surface_cell": {"a": 4.95, "b": 6.28, "gamma": 107.3}}}, "values": {"surface_energy_J_per_m2": 0.83, "ionisation_energy_eV": 5.82, "electron_affinity_eV": 4.82, "ionisation_energy_hse06_eV": 6.53, "electron_affinity_hse06_eV": 4.43, "gap_at_face_eV": 1.0, "tensile_surface_stress_averaged_over_directions_N_per_m": 1.0, "outer_atoms_move_out_from_slab_middle_A": {"O": -0.13}, "moment_within_spheres_of_topmost_atoms_μB": {"Fe": 2.96}, "their_moment_within_spheres_in_the_crystal_μB": {"Fe": 3.15}}, "ground_state": {"method": "r²SCAN+U", "program": "dft", "energy_above_hull_meV_per_atom": 40, "magnetic_order": "antiferromagnetic"}, "notes_on_the_results": {"notes": ["In HSE06 the crystal and the slab may have their open shells in different states, so its band edges are less sure.", "The surface stress isn't converged with thickness: a thinner slab gives 1.3 N/m."]}, "run_times": {"this_property": ["The learned potential PET-OMat, first guess at the structure, which DFT may not use (26 atoms): 11 s on 4 vCPUs (AMD EPYC).", "The learned potential PET-OMat, screening and relaxations of candidate slabs, 4 runs: from 42 s (at most 96 atoms, 1 face) to 7.6 min (at most 200 atoms, 7 faces) on 16 vCPUs (AMD EPYC), summing to 17 min.", "r²SCAN+U relaxation in a fixed cell, 10 runs (spin-polarised): from 38 s (26 atoms, 48 k-points, 6 steps) to 10 min (104 atoms, 6 k-points, cell with vacuum, 7 steps) on 16 vCPUs, summing to 31 min.", "r²SCAN+U single point, 13 runs (spin-polarised): from 15 s (26 atoms, 48 k-points) to 4.2 min (156 atoms, 6 k-points, cell with vacuum) on 16 vCPUs, summing to 16 min.", "r²SCAN+U single point with band energies, 4 runs (spin-polarised): from 9 s (26 atoms, 30 k-points, bands at 1 k-point) to 14 min (156 atoms, 6 k-points, bands at 17 k-points, cell with vacuum) on 16 vCPUs, summing to 22 min.", "HSE06 single point with band energies (26 atoms, 30 k-points, bands at 5 k-points, spin-polarised): 59 s on 16 vCPUs (AMD EPYC).", "HSE06 single point (104 atoms, 2 k-points, spin-polarised, cell with vacuum): 81 min on 32 vCPUs (AMD EPYC).", "HSE06 single point, 2 runs (spin-polarised, cell with vacuum): 51 min (26 atoms, 12 k-points) and 2.1 h (52 atoms, 6 k-points) on 16 vCPUs (AMD EPYC).", "Together these used 113 vCPU-hours.", "These runs were for 3 cuts of its faces together."]}}